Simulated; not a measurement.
{"formula": "Fe5O2F8", "space_group": "P2_1", "property": "Bader charges", "method": {"name": "r²SCAN+U (U = 2.5 eV on Fe), with Bader's analysis of the density", "program": "our DFT code", "known_error": "In our tests on over 100 crystals, our DFT code's and VASP's mean charges of an element differed by 0.01 e in the median, and by about 0.3 e at most, in perchlorates, where our DFT code's match a calculation with all the electrons."}, "notes": ["Sites are numbered by element in the order of the structure's list, and are given only where an element's atoms differ by 0.05 e or more.", "A Bader charge is not an oxidation state: in a salt it's usually smaller, and in an alloy it also counts how the atoms share the space.", "Our own script averages the atoms' charges, and gives any maximum of the density on a bond between two like atoms of a non-metal or metalloid to those atoms.", "The remaining notes are on the crystal's structure and ground state.", "In our tests on five chlorides and bromides, the gap in r²SCAN with a U was up to 1.5 eV too narrow. We have tested no fluoride, whose gap may be several eV too narrow.", "r²SCAN+U can choose the wrong magnetic order, or give one to a crystal that really has none."], "structure": {"cell": {"a": 7.902, "b": 4.706, "c": 9.896, "beta": 107.33}, "sites": [["Fe", "2a", 0.0394, 0, 0.163], ["Fe", "2a", 0.156, 0.4341, 0.4472], ["Fe", "2a", 0.251, 0.9388, 0.755], ["Fe", "2a", 0.3364, 0.474, 0.0404], ["Fe", "2a", 0.4309, 0.9642, 0.3477], ["O", "2a", 0.1848, 0.6695, 0.8614], ["O", "2a", 0.1951, 0.163, 0.3184], ["F", "2a", 0.0299, 0.1708, 0.7283], ["F", "2a", 0.0941, 0.246, 0.0133], ["F", "2a", 0.1109, 0.7663, 0.5691], ["F", "2a", 0.2631, 0.7557, 0.1617], ["F", "2a", 0.32, 0.2493, 0.6412], ["F", "2a", 0.3967, 0.6482, 0.4715], ["F", "2a", 0.4056, 0.1583, 0.9264], ["F", "2a", 0.4894, 0.7681, 0.7738]], "relaxed_in": "r²SCAN+U (U = 2.5 eV on Fe)", "starting_structure": "a calculated one from the Materials Project"}, "values": {"mean_charges_e": {"Fe": 1.76, "O": -1.21, "F": -0.8}, "charges_of_unlike_sites_e": {"Fe1": 1.98, "Fe2": 1.57, "Fe3": 2.04, "Fe4": 1.6, "Fe5": 1.59}, "mean_basin_volumes_Å3": {"Fe": 9.0, "O": 13.8, "F": 12.9}}, "ground_state": {"method": "r²SCAN+U", "program": "our DFT code", "energy_above_hull_meV_per_atom": 37, "magnetic_order": "antiferromagnetic"}, "run_times": {"this_property": ["Our DFT code, r²SCAN+U single point with Bader charges (30 atoms, 120 k-points, spin-polarised): 5.0 min on 16 vCPUs (AMD EPYC)."]}}